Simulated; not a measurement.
{"formula": "RhTi2Te4", "space_group": "C2/m", "property": "magnetic ground state among collinear orders", "method": {"name": "r²SCAN", "program": "dft", "known_error": "On metals with no moment on V to Ni or in an f shell in our tests, it told rightly whether a magnet has a net moment or is an antiferromagnet in 4 of 7, gave moments to 7 of 18 that have no magnetic order, and made weak magnets' moments several times too large. Its competing phases and elements may have used any of our builds. Put on one zero, their energies agreed within 0.13 meV per atom in nine of ten, but about one magnetic run in fifty ended in another state."}, "notes": ["The moments are spins alone, and a site's is that within a sphere whose radius is about 0.4 of its atom's shortest bond.", "A label such as Te1 counts that element's sites, in the structure's order.", "The values with spin–orbit coupling rest on a further run, with no atom moved and the spins started along c. All the others leave it out."], "caution": "Some of these results are doubtful; see the notes after them.", "values": {"magnetic_order": "antiferromagnetic", "kind_of_order_is_decided_in_this_method": true, "net_moment_μB_per_formula_unit": 0.0, "site_moments_μB": {"Ti": [0.72, -0.72], "Te1": [0.05, -0.05]}, "with_spin_orbit": {"sizes_of_spin_moments_μB": {"Ti": 0.72}}, "without_it_on_the_same_k_points": {"sizes_of_spin_moments_μB": {"Ti": 0.71}}, "list_of_orders": [{"order": "the ground state's order (spins opposed in none of the Ti–Ti pairs at 3.54 Å and all at 4.30 Å)", "energy_meV_per_magnetic_atom": -40}, {"order": "spins opposed in half of the Ti–Ti pairs at 3.54 Å and half at 4.30 Å (0.5 μB on Ti)", "energy_meV_per_magnetic_atom": -12.6}, {"order": "spins opposed in all of the Ti–Ti pairs at 3.54 Å and all at 4.30 Å (0.4 μB on Ti)", "energy_meV_per_magnetic_atom": -12.0}, {"order": "spins opposed in all of the Ti–Ti pairs at 3.54 Å and none at 4.30 Å (0.3 μB on Ti)", "energy_meV_per_magnetic_atom": -9.0}, {"order": "parallel spins (0.5 μB on Ti)", "energy_meV_per_magnetic_atom": 0}]}, "structure": {"cell": {"a": 14.064, "b": 3.887, "c": 6.796, "beta": 117.07}, "sites": [["Rh", "2a", 0, 0, 0], ["Ti", "4i", 0.2543, 0, 0.2862], ["Te", "4i", 0.1085, 0, 0.4469], ["Te", "4i", 0.3709, 0, 0.0306]], "relaxed_in": "r²SCAN", "starting_structure": "a calculated one from the Open Quantum Materials Database"}, "ground_state": {"method": "r²SCAN", "program": "dft", "energy_above_hull_meV_per_atom": 59}, "notes_on_the_results": {"notes": ["By their coarse meshes of k-points, the list's energies can be several meV off.", "Spins are parallel out to 3.89 Å, and opposed in all of the Ti–Ti pairs at 4.30 Å and in none at 6.16 Å. The spins form (001) layers 2.6 to 3.5 Å apart, two up and two down. Only some starts reach its moments, and DFT often gives such a metal moments that the real one lacks, so this one's may not be real.", "This is the lowest state found from 21 collinear starts. The list's distances and energies, per Ti, are from rougher runs with fewer k-points, on one structure close to the final one. With the two compared states relaxed and with the full k-points, this state lies 19.7 meV per Ti below the state without moments."]}}